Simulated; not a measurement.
{"formula": "Ca6N3H2Br", "space_group": "P-3m1", "property": "band gap under pressure", "method": {"name": "r²SCAN, from cells of slightly less and more volume with the shape and atoms relaxed, at 0 K", "program": "dft", "known_error": "In our tests of r²SCAN on nine mostly stiff crystals without moments, the gap's dE/d ln V was on average 1.0 eV from the measured one and its dE/dP 7 meV per GPa, though a soft crystal's error per GPa can be many times that."}, "notes": ["The remaining notes are on the crystal's structure and ground state.", "The gap in r²SCAN is typically 20 to 30% too narrow, by our tests."], "caution": "Some of these results are doubtful; see the notes after them.", "values": {"gap_slope_with_pressure_meV_per_GPa": -8.6, "gap_slope_with_log_volume_eV": 0.47, "least_direct_gap_slope_with_log_volume_eV": 0.47, "hydrostatic_bulk_modulus_GPa": 54.8}, "structure": {"cell": {"a": 3.611, "c": 18.502}, "sites": [["Ca", "2c", 0, 0, 0.2459], ["Ca", "2d", "1/3", "2/3", 0.0664], ["Ca", "2d", "1/3", "2/3", 0.6212], ["N", "1a", 0, 0, 0], ["N", "2d", "1/3", "2/3", 0.3124], ["H", "2d", "1/3", "2/3", 0.8438], ["Br", "1b", 0, 0, 0.5]], "relaxed_in": "r²SCAN", "starting_structure": "a calculated one, made by putting other elements into a structure from the Materials Project or the Crystallography Open Database and relaxing it with the learned potential PET-OMat"}, "ground_state": {"method": "r²SCAN", "program": "dft", "energy_above_hull_meV_per_atom": 6, "band_gap_eV": 2.5, "magnetic_order": "none"}, "notes_on_the_results": {"notes": ["With 2% less and more volume (steps of 0.02 in ln V), and the shape and atoms relaxed, the pressure changes by +1.14 and −1.05 GPa, which is a bulk modulus of 54.8 GPa. Each 1% of volume changes a by 0.25% and c by 0.50%.", "The r²SCAN gap changes by −7 meV when squeezed and by +12 meV when stretched, so dE/d ln V is 0.47 eV and dE/dP is −8.6 meV per GPa. The two sides differ, so that slope is rough.", "The gap stays direct, so the least direct gap has nearly the same slope.", "A slope of under 1 eV in the volume is within the method's error, so even its sign is unsure."]}, "run_times": {"this_property": ["r²SCAN relaxation in a fixed cell, 5 runs (12 atoms, 200 k-points): from 5 s to 19 s (both of those: 1 step) on 16 vCPUs (Intel Xeon), summing to 50 s.", "r²SCAN single point with band energies, 3 runs (12 atoms, 98 k-points, bands at 26 k-points): 7 to 8 s each on 4 vCPUs (AMD EPYC), summing to 23 s.", "Together these used 15 vCPU-minutes."]}}